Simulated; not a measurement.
{"formula": "Zn2CoF6", "space_group": "C2/c", "property": "orbital make-up of the electronic states", "method": {"name": "r²SCAN+U (U = 2.3 eV on Co), with Löwdin's projections of the states", "program": "our DFT code", "known_error": "In our tests on eleven compounds of Cr to Ni, VASP's U, which acts on other orbitals than our DFT code's, gave the d states 1 to 9 points more of the valence edge, in one made the lowest empty state another band's, and moved the d states' centre up by up to 0.4 eV and the anion's p down by up to 0.6 in the five where those were compared, while another choice of orbitals often changes a share by 10 to 60% of itself."}, "notes": ["Our DFT code projects the states on free atoms' orbitals, made orthogonal by Löwdin's method, and our own script averages over energy, so counts and shares are approximate.", "A shell's centre is the mean energy of the middle 80% of its filled states, over all its element's atoms, and its marks are the means around their 10% and 90% points. Its count includes its share of the bonds, so a formally empty shell has one too.", "What a shell has below the lowest energy that is counted, as in the 2s bands of N, O and F, is left out, so its count can be short.", "In our tests against measurement (in arXiv:1505.05245 and arXiv:2007.11150), r²SCAN put the d states of Zn and Cd 1.6 to 3.2 eV too high.", "Energies are from the valence-band top, and states are counted down to −12 eV, or −17 for Zn 3d. A shell may have gaps between its marks, so its centre is a mean and needn't be a level. Weight in a distant band can pull a mark far out, and the centre too.", "The U lowers the filled states of the shell that it acts on and raises the empty ones, so these figures depend on its size.", "The shares of the highest filled and the lowest empty state are means over any states that are degenerate with them. Those within 0.3 eV can differ, since a flatter band nearby can outweigh that state.", "The remaining notes are on the crystal's structure and ground state.", "In our tests on five chlorides and bromides, the gap in r²SCAN with a U was up to 1.5 eV too narrow. We have tested no fluoride, whose gap may be several eV too narrow.", "r²SCAN+U can choose the wrong magnetic order, or give one to a crystal that really has none."], "caution": "Some of these results are doubtful; see the notes after them.", "values": {"filled_shells": {"Zn 3d": {"electrons_per_atom": 10.0, "centre_eV": -4.1, "lower_mark_eV": -5.6, "upper_mark_eV": -2.1}, "Co 3d": {"electrons_per_atom": 7.1, "centre_eV": -2.04, "lower_mark_eV": -5.3, "upper_mark_eV": -0.1}, "F 2p": {"electrons_per_atom": 5.8, "centre_eV": -3.74, "lower_mark_eV": -5.9, "upper_mark_eV": -1.7}}, "shares_within_0.3_eV_of_the_valence_band_top_percent": {"Co 3d": 86, "F 2p": 13, "Zn 3d": 1, "the rest": 1}, "shares_within_0.3_eV_of_the_conduction_band_bottom_percent": {"F 2p": 4, "Co 3d": 1, "the rest": 94}, "shares_of_the_highest_filled_state_percent": {"Co 3d": 84, "F 2p": 15, "Zn 3d": 1, "the rest": 1}, "shares_of_the_lowest_empty_state_percent": {"F 2p": 3, "the rest": 97}}, "structure": {"cell": {"a": 8.639, "b": 9.954, "c": 5.022, "beta": 106.59}, "sites": [["Zn", "8f", 0.1704, 0.0968, -0.0009], ["Co", "4e", 0, 0.4004, 0.25], ["F", "8f", 0.0989, 0.0884, 0.5885], ["F", "8f", 0.1378, 0.2813, 0.1016], ["F", "8f", 0.1478, 0.4521, 0.6359]], "relaxed_in": "r²SCAN+U (U = 2.3 eV on Co)", "starting_structure": "a calculated one from the Alexandria database"}, "ground_state": {"method": "r²SCAN+U", "program": "our DFT code", "energy_above_hull_meV_per_atom": 84, "magnetic_order": "antiferromagnetic", "kind_of_order_is_decided_in_this_method": false}, "notes_on_the_results": {"notes": ["The rest of the states lies in shells that aren't named, such as most elements' outer s, or in no orbital, as between the atoms. At the conduction-band bottom it is so large that the named shells are a poor description. Most metals' empty p shells aren't projected on, so their neighbours' counts and shares take in part of that weight.", "The remaining notes are on the crystal's structure and ground state.", "The magnetic order is undecided, since the lowest states are too close to rank with confidence.", "The gap depends on the order: in r²SCAN+U and on the same k-points, another state, with a net moment of 3.0 μB per formula unit, has a gap that is 0.08 eV narrower.", "The electrons with a U may settle in several states, and this is the lowest that a search found in this cell."]}, "run_times": {"this_property": ["Our DFT code, r²SCAN+U single point with density of states (36 atoms, 45 k-points, 504-point k-mesh for the density of states, spin-polarised): 14 min on 16 vCPUs (AMD EPYC)."]}}